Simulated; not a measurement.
{"formula": "HfZrO4", "space_group": "I4_1md", "property": "piezoelectric response", "method": {"name": "r²SCAN, from the Berry phases and stresses of strained cells, the Born charges and the vibrations at Γ, at 0 K", "program": "dft", "known_error": "In our tests of r²SCAN on three crystals like wurtzite, d₃₃ was 2 to 20% from the measured one, and a soft crystal's coefficients, or those whose electrons' and atoms' parts largely cancel, can be much further off."}, "notes": ["The coefficients are the independent ones of one domain, in Voigt's notation, with x along a and y in the plane of a and b. e is for a held strain, and d for a free crystal. Both change sign in the inverted crystal.", "The values leave out spin–orbit coupling.", "The remaining notes are on the crystal's structure and ground state.", "The gap in r²SCAN is typically 20 to 30% too narrow, by our tests."], "caution": "Some of these results are doubtful; see the notes after them.", "structure": {"cell": {"a": 7.178, "c": 10.43}, "sites": [["Hf", "8b", 0, 0.2498, 0], ["Zr", "8b", 0, 0.2502, 0.501], ["O", "4a", 0, 0, 0.1514], ["O", "4a", 0, 0, 0.4016], ["O", "4a", 0, 0, 0.6531], ["O", "4a", 0, 0, 0.9029], ["O", "16c", 0.2482, 0.2489, 0.8488]], "relaxed_in": "r²SCAN", "starting_structure": "a calculated one from the Alexandria database"}, "values": {"largest_longitudinal_e_C_per_m2": null, "largest_longitudinal_d_pC_per_N": null, "largest_shear_d_pC_per_N": null, "size_of_hydrostatic_d_pC_per_N": null, "largest_longitudinal_g_mV_m_per_N": null, "largest_thickness_coupling_k2_percent": null, "largest_shear_thickness_coupling_k2_percent": null, "largest_clamped_film_e31f_C_per_m2": null, "largest_harvesting_figure_GPa": null, "e_C_per_m2": null, "d_pC_per_N": null}, "ground_state": {"method": "r²SCAN", "program": "dft", "energy_above_hull_meV_per_atom": 37, "magnetic_order": "none"}, "notes_on_the_results": {"notes": ["The numbers that follow are only as calculated, and are too unsure to count as results. A small error in the forces would change the coefficients e by more than a quarter, mostly through the vibration at 76 cm⁻¹. That vibration's kinetic energy is 66% O and 31% Hf.", "Piezoelectric stress coefficients, with x along a and y in the plane of a and b: e₁₅ = −0.13, e₃₁ = −0.01 and e₃₃ = −0.01 C/m². Strain coefficients, for a free crystal, as calculated but too unsure to count: d₁₅ = −5.9, d₃₁ = 0.0 and d₃₃ = 0.0 pC/N.", "Elastic constants, with the atoms free and no field: C₁₁ = 385, C₁₂ = 238, C₁₃ = 66.7, C₃₃ = 307, C₄₄ = 22.5 and C₆₆ = 178 GPa.", "The longitudinal e is largest in size along any direction 54° from c, at −0.11 C/m². Of that, 0.00 comes from the electrons with the atoms held, and −0.11 from the atoms' shifts, to which the vibration at 76 cm⁻¹ (66% O and 31% Hf, by kinetic energy) gives −0.72.", "A plate's most nearly longitudinal thickness vibration has a coupling k² of under 0.1%, however the plate is cut. A shear thickness vibration's k² is up to 0.1%, with the normal along any direction normal to c. Its motion is along (x, y, z) = (0.00, 0.00, 1.00) if the normal lies along x, with an e of 0.13 C/m² in size and a stiffness at zero field of 22.5 GPa. The static permittivity along that normal is 103.", "A clamped film's transverse coefficient e₃₁,f is too unsure to count as a result, since a small error in the forces would change it by more than a quarter.", "The strain coefficients d are too unsure to count one by one, since together they would change by more than a quarter with C₁₁, C₂₂, … C₆₆ each 1 GPa stiffer and the vibrations stiffer by their likely error. Most of that change comes from the vibrations, the lowest of which is at 76 cm⁻¹. So stiffened, the largest longitudinal d would be 1.3 pC/N and the largest shear coefficient would be 3.4 pC/N. A plate's largest voltage coefficient g is less sensitive, and is 4.1 mV m/N in size, with the field along any direction 39° from c. The hydrostatic coefficient, which is the polarisation that an equal pressure on all sides gives, is less sensitive, and is 0.0 pC/N in size. For a field along the polar axis, in whichever sense gives the larger result, the least of the three principal strain coefficients is 0.0 pC/N. That is no further from zero than its error of 0.8 pC/N, so its sign isn't settled.", "Those oversensitive figures came out as follows: e₃₁,f 0.25 C/m², e₃₁,f²/ε 0.1 GPa, the largest longitudinal d 2.3 pC/N and the largest shear coefficient 5.9 pC/N."]}, "run_times": {"this_property": ["r²SCAN DFPT Γ-point phonons, permittivity and Born charges with their ground state (24 atoms, 75 k-points, further k-points of its own for the field's response): 1.8 min on 16 vCPUs (AMD EPYC).", "r²SCAN single point with Berry-phase polarisation, 5 runs (24 atoms, 4×4×4 k-mesh): 64 to 91 s each on 4 vCPUs (AMD EPYC), summing to 6.7 min.", "Together these used 56 vCPU-minutes."]}}